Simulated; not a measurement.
{"material": "amorphous SiO₂/largely crystalline HfO₂ with an oxide layer of 50% Ge and 50% Ho", "family": "dipole layers between amorphous silica and largely crystalline hafnia", "design": {"dopant": "Ho", "codopant": "Ge", "share": 50}, "added_cations_1e14_per_cm2": {"Ge": 3.63, "Ho": 3.63}, "method": "Learned potentials made this structure. NEP89 quenched the two films, and PET-MAD relaxed them, and then, with every mass set to 25 u, melted the middle of the stack at 5000 K, held it at 3200 K for 4.5 ps, cooled it to 1400 K in 9 ps and then to 100 K, and relaxed it. r²SCAN in our DFT code at 500 eV (PAW, Γ point, dipole correction) then relaxed it for up to 12 steps, towards 0.12 eV/Å. Atoms tagged 0 stayed where the potentials put them, and those tagged 2 moved as one body. The undoped stacks' and crystalline oxides' values were calculated beforehand in our DFT code, with the same PAW files. A threshold shift is the vacuum step of a blank, which is the same stack with a layer of HfO₂, less this stack's. The learned potential is poor for open 4f shells, so it melted Y in place of Ho, and only the DFT relaxation tells the two apart. There Ho is trivalent, with its 4f electrons held in the core, so their levels are left out of the gap.", "check_against_measurements": "This method missed its check: for six elements, differences between mean shifts were 0.32 V off, where 0.25 was allowed and predicting no change gives 0.44. That supports a large change's direction, and not its size. The other quantities are unchecked. No measured shift was compared for Ge. No measured shift was compared for Ho.", "limits": "There is no silicon channel, gate metal or fixed charge, and the layer was put at the interface by hand. The potentials have no explicit long-range electrostatics. PET-MAD's energies favour large dipoles more than r²SCAN's do, so it probably exaggerates differences between layers. The slab's free faces can set its gap. The melt's height is fixed by an assumed volume for each oxide, which the added thickness mostly repeats.", "note": "This is one small glass. Its step scatters from glass to glass by 0.6 to 1.2 V, depending on the layer, so only the mean of many is a prediction. A state's shares are as our DFT code divides it among the atoms, and another division would give other shares.", "caution": "Some of these results are doubtful; see the notes after them.", "zero_of_the_shifts": "The blank only adds HfO₂ to HfO₂, which should shift nothing, yet its vacuum step lies 0.26 ± 0.05 V from that of the stack with no layer, for an unknown cause. So the zero of these shifts is unsure by about that much, and those from the blank were mostly more negative than the measured ones. This layer's mean shift is negative from the blank and positive from the stack with no layer, so the calculation doesn't show which way it moves a threshold.", "threshold_shift_of_all_cells_V": {"mean": -0.225, "standard_error": 0.069, "cells": 126, "mean_from_the_stack_with_no_layer": 0.033}, "r2SCAN": {"vacuum_step_hafnia_less_silica_eV": -2.213, "slab_gap_eV": 3.488, "highest_filled_state_shares": {"O": 0.95, "Si": 0.03, "Hf": 0.01, "Ge": 0.0, "Ho": 0.02}, "lowest_empty_state_shares": {"O": 0.46, "Si": 0.0, "Hf": 0.36, "Ge": 0.16, "Ho": 0.02}, "threshold_shift_V": 1.245, "largest_force_left_eV_per_angstrom": 0.09, "dopants": {"Ge": {"effective_coordination_number": 4.32, "oxygen_bond_angstrom": 1.796, "share_of_its_oxygens_on_Si": 0.24, "share_of_its_oxygens_on_Hf": 0.65}, "Ho": {"effective_coordination_number": 5.55, "oxygen_bond_angstrom": 2.254, "share_of_its_oxygens_on_Si": 0.35, "share_of_its_oxygens_on_Hf": 0.65}}, "Si_O_Si_bridges": 40, "oxygens_on_one_Si": 16, "O_O_bonds": 0}, "structure_from_the_learned_potentials": {"cell_angstrom": [10.5, 10.5, 29.0], "elements": "O O O Si O O Si O O Si Si Si O O Si Si O Si O Si O Si Si Si O O Si O Si O O O Si Si O O Si O O Si O O Si O O O O O O O O O O Si O Si Si O O Si O O O O O O O O Si O O O O Hf Hf O O O O O O O O Hf Hf O O Hf O O O Hf O O O O Hf Hf O O O O Hf O Hf O O O Hf O Hf Hf O O O O O Hf Hf Hf O O O Hf Hf O O Hf O Hf O O O Hf O Hf O O O O Hf O Hf O O O Ge O O Ho O Ge O O Ho O O O Ho O Ho O O O Ge Ge", "tags": "0110111100111100010000100000110111010111101111010000110011100111100010102121122122212112121111111122221112222122121112211221221112222211211222111111111111111111111111", "positions_angstrom": [[9.99, 1.163, 5.266], [6.699, 1.067, 10.756], [9.133, 3.464, 15.354], [6.334, 0.602, 7.056], [9.888, 8.05, 9.24], [7.025, 2.488, 13.23], [6.406, 3.993, 13.078], [1.936, 0.186, 11.633], [8.33, 4.993, 7.759], [7.31, 4.896, 9.023], [10.489, 1.597, 9.127], [4.3, 8.566, 9.786], [7.827, 9.107, 10.359], [0.122, 2.772, 10.234], [10.016, 8.405, 7.647], [2.273, 7.023, 6.876], [2.165, 5.665, 5.978], [8.505, 7.658, 10.088], [5.89, 4.426, 8.342], [10.462, 2.546, 6.056], [2.137, 4.033, 8.048], [7.879, 7.685, 5.833], [3.699, 4.45, 11.864], [8.198, 4.75, 6.142], [9.816, 9.944, 7.146], [5.176, 10.099, 6.504], [4.969, 8.501, 6.726], [7.59, 0.715, 6.038], [5.144, 0.645, 11.084], [7.41, 6.487, 9.594], [8.616, 7.689, 7.271], [4.748, 0.994, 12.639], [9.975, 4.219, 10.44], [6.101, 8.505, 14.486], [2.608, 6.528, 8.401], [8.338, 4.129, 10.076], [9.007, 10.452, 5.821], [5.317, 4.126, 11.866], [3.094, 4.795, 10.392], [7.703, 0.137, 9.847], [2.445, 7.911, 13.316], [3.49, 7.952, 6.282], [0.196, 3.002, 15.602], [5.829, 4.084, 14.617], [9.155, 0.802, 9.599], [3.8, 1.095, 15.226], [8.546, 9.016, 5.069], [3.551, 5.775, 12.834], [6.987, 0.029, 8.421], [0.841, 7.789, 6.926], [8.214, 6.169, 5.299], [1.482, 3.083, 5.695], [3.985, 7.432, 10.932], [3.768, 7.407, 12.567], [6.249, 7.796, 5.988], [5.566, 3.624, 6.944], [2.08, 5.176, 9.193], [2.862, 3.339, 12.6], [1.354, 0.766, 9.131], [2.477, 4.132, 6.463], [10.492, 2.224, 7.638], [0.542, 6.916, 16.334], [3.888, 1.199, 10.176], [2.919, 9.339, 9.452], [10.072, 4.628, 12.015], [5.664, 2.043, 7.256], [4.088, 3.887, 6.315], [4.992, 8.235, 8.315], [2.493, 0.256, 10.148], [6.736, 4.058, 5.895], [0.502, 5.257, 9.667], [9.41, 3.754, 5.712], [3.569, 0.384, 21.917], [8.904, 7.115, 15.849], [2.157, 5.641, 22.402], [9.241, 8.78, 16.755], [2.495, 5.629, 20.243], [8.778, 2.142, 23.881], [8.78, 9.138, 23.882], [5.07, 5.702, 20.093], [1.042, 0.392, 22.116], [6.293, 3.893, 22.117], [0.72, 9.142, 23.928], [6.496, 5.64, 18.592], [10.073, 0.391, 23.509], [10.006, 9.472, 19.496], [0.068, 4.178, 18.838], [2.158, 9.141, 22.402], [0.285, 2.014, 16.9], [8.778, 5.643, 23.884], [5.023, 7.136, 18.043], [7.363, 3.832, 15.962], [7.612, 7.4, 18.521], [7.507, 5.743, 16.613], [7.918, 5.516, 20.171], [2.867, 9.137, 16.51], [3.721, 7.364, 19.834], [6.303, 2.09, 18.47], [8.821, 7.386, 21.924], [3.528, 9.139, 23.875], [8.821, 0.386, 21.926], [0.719, 2.142, 23.93], [1.302, 5.552, 17.769], [7.47, 5.199, 12.959], [1.121, 2.379, 18.638], [6.294, 0.394, 22.116], [3.568, 3.888, 21.918], [1.04, 3.891, 22.114], [4.821, 7.391, 23.503], [7.754, 3.664, 18.132], [7.409, 9.142, 22.409], [2.156, 2.142, 22.401], [7.701, 9.281, 20.339], [5.967, 2.141, 23.93], [4.814, 2.033, 19.851], [4.912, 0.405, 17.815], [6.465, 2.041, 16.323], [4.821, 0.39, 23.502], [10.073, 3.89, 23.508], [8.895, 3.658, 19.824], [2.374, 0.661, 18.075], [1.043, 7.39, 22.116], [6.294, 7.393, 22.118], [3.849, 3.978, 19.787], [4.821, 3.891, 23.503], [5.968, 5.641, 23.931], [9.926, 1.759, 19.73], [5.808, 1.392, 14.374], [5.331, 8.442, 15.969], [7.408, 2.142, 22.408], [3.526, 2.139, 23.872], [3.528, 5.642, 23.873], [0.721, 5.64, 23.928], [10.073, 7.39, 23.508], [2.532, 3.851, 18.238], [9.024, 7.624, 19.858], [3.57, 7.387, 21.917], [2.327, 2.093, 20.3], [0.025, 6.867, 18.856], [8.818, 3.89, 21.926], [7.408, 5.642, 22.41], [5.968, 9.143, 23.93], [3.655, 0.271, 19.829], [3.229, 6.201, 15.866], [0.804, 2.248, 14.355], [5.312, 3.971, 18.241], [9.028, 5.876, 12.662], [7.684, 0.508, 18.491], [5.196, 9.567, 10.704], [0.723, 8.768, 17.701], [0.98, 4.414, 16.003], [8.819, 0.279, 19.908], [4.901, 9.149, 19.752], [9.034, 7.181, 11.545], [6.447, 9.164, 18.155], [2.42, 9.126, 20.26], [7.48, 2.233, 20.304], [2.546, 7.258, 18.13], [1.649, 6.133, 14.385], [9.844, 6.384, 14.114], [2.412, 1.416, 13.264], [5.126, 7.944, 13.323], [7.496, 7.728, 14.587], [6.45, 10.09, 14.387], [3.511, 0.279, 16.724], [3.866, 7.555, 16.687]]}, "structure_after_r2SCAN": {"cell_angstrom": [10.5, 10.5, 29.0], "elements": "O O O Si O O Si O O Si Si Si O O Si Si O Si O Si O Si Si Si O O Si O Si O O O Si Si O O Si O O Si O O Si O O O O O O O O O O Si O Si Si O O Si O O O O O O O O Si O O O O Hf Hf O O O O O O O O Hf Hf O O Hf O O O Hf O O O O Hf Hf O O O O Hf O Hf O O O Hf O Hf Hf O O O O O Hf Hf Hf O O O Hf Hf O O Hf O Hf O O O Hf O Hf O O O O Hf O Hf O O O Ge O O Ho O Ge O O Ho O O O Ho O Ho O O O Ge Ge", "tags": "0110111100111100010000100000110111010111101111010000110011100111100010102121122122212112121111111122221112222122121112211221221112222211211222111111111111111111111111", "positions_angstrom": [[9.99, 1.163, 5.266], [6.678, 1.046, 10.724], [9.175, 3.362, 15.141], [6.334, 0.602, 7.056], [9.882, 8.051, 9.242], [7.078, 2.446, 13.25], [6.347, 3.902, 12.971], [1.976, 0.074, 11.546], [8.33, 4.993, 7.759], [7.31, 4.896, 9.023], [10.484, 1.577, 9.112], [4.27, 8.52, 9.754], [7.821, 9.097, 10.368], [0.139, 2.752, 10.214], [10.016, 8.405, 7.647], [2.273, 7.023, 6.876], [2.165, 5.665, 5.978], [8.498, 7.648, 10.085], [5.89, 4.426, 8.342], [10.462, 2.546, 6.056], [2.137, 4.033, 8.048], [7.879, 7.685, 5.833], [3.694, 4.337, 11.774], [8.198, 4.75, 6.142], [9.816, 9.944, 7.146], [5.176, 10.099, 6.504], [4.969, 8.501, 6.726], [7.59, 0.715, 6.038], [5.114, 0.619, 10.966], [7.398, 6.481, 9.591], [8.616, 7.689, 7.271], [4.717, 1.004, 12.506], [9.978, 4.193, 10.416], [6.155, 8.357, 14.33], [2.608, 6.528, 8.401], [8.338, 4.116, 10.068], [9.007, 10.452, 5.821], [5.307, 3.962, 11.719], [3.085, 4.753, 10.337], [7.708, 0.12, 9.839], [2.452, 7.741, 13.258], [3.49, 7.952, 6.282], [0.198, 2.824, 15.383], [5.682, 3.985, 14.462], [9.152, 0.796, 9.605], [3.804, 0.903, 15.034], [8.546, 9.016, 5.069], [3.609, 5.649, 12.746], [6.987, 0.029, 8.421], [0.841, 7.789, 6.926], [8.214, 6.169, 5.299], [1.482, 3.083, 5.695], [3.962, 7.364, 10.862], [3.775, 7.276, 12.491], [6.249, 7.796, 5.988], [5.566, 3.624, 6.944], [2.061, 5.177, 9.174], [2.809, 3.27, 12.519], [1.322, 0.71, 9.08], [2.477, 4.132, 6.463], [10.492, 2.224, 7.638], [0.59, 6.672, 16.205], [3.871, 1.151, 10.038], [2.896, 9.275, 9.369], [10.072, 4.59, 11.993], [5.664, 2.043, 7.256], [4.088, 3.887, 6.315], [4.992, 8.235, 8.315], [2.485, 0.193, 10.051], [6.736, 4.058, 5.895], [0.486, 5.253, 9.65], [9.41, 3.754, 5.712], [3.541, 0.133, 21.627], [8.929, 6.98, 15.802], [2.128, 5.39, 22.112], [9.444, 8.669, 16.55], [2.481, 5.38, 19.944], [8.749, 1.891, 23.592], [8.751, 8.887, 23.593], [5.08, 5.47, 19.824], [1.013, 0.14, 21.827], [6.264, 3.641, 21.827], [0.691, 8.891, 23.639], [6.525, 5.416, 18.268], [10.045, 0.139, 23.219], [10.021, 9.23, 19.288], [0.081, 3.946, 18.615], [2.129, 8.89, 22.112], [0.238, 1.81, 16.666], [8.75, 5.391, 23.594], [5.092, 6.929, 17.799], [7.354, 3.619, 15.641], [7.757, 7.19, 18.069], [7.444, 5.486, 16.346], [7.917, 5.326, 19.865], [2.888, 8.891, 16.278], [3.764, 7.118, 19.572], [6.309, 1.87, 18.206], [8.792, 7.134, 21.635], [3.499, 8.888, 23.585], [8.793, 0.135, 21.636], [0.69, 1.891, 23.64], [1.344, 5.319, 17.591], [7.426, 5.108, 12.905], [1.112, 2.141, 18.37], [6.265, 0.142, 21.827], [3.54, 3.637, 21.629], [1.012, 3.64, 21.824], [4.792, 7.14, 23.214], [7.764, 3.434, 17.85], [7.381, 8.891, 22.12], [2.127, 1.891, 22.112], [7.671, 8.991, 20.04], [5.938, 1.89, 23.64], [4.795, 1.802, 19.574], [4.913, 0.153, 17.584], [6.465, 1.837, 16.1], [4.792, 0.139, 23.212], [10.045, 3.639, 23.218], [8.881, 3.423, 19.531], [2.345, 0.402, 17.799], [1.014, 7.139, 21.826], [6.266, 7.141, 21.829], [3.878, 3.745, 19.509], [4.792, 3.64, 23.213], [5.939, 5.389, 23.641], [9.905, 1.527, 19.47], [5.807, 1.215, 14.208], [5.361, 8.318, 15.799], [7.379, 1.891, 22.119], [3.498, 1.888, 23.583], [3.499, 5.391, 23.584], [0.692, 5.389, 23.639], [10.045, 7.139, 23.218], [2.556, 3.575, 17.992], [9.034, 7.373, 19.572], [3.542, 7.136, 21.628], [2.299, 1.792, 20.03], [0.107, 6.663, 18.694], [8.79, 3.638, 21.636], [7.38, 5.391, 22.121], [5.939, 8.892, 23.64], [3.625, 0.042, 19.55], [3.294, 5.981, 15.622], [0.755, 2.038, 14.138], [5.33, 3.752, 17.985], [8.986, 5.812, 12.625], [7.678, 0.266, 18.251], [5.15, 9.528, 10.68], [0.838, 8.543, 17.544], [1.049, 4.187, 15.8], [8.836, 0.028, 19.631], [4.896, 8.91, 19.524], [9.009, 7.143, 11.539], [6.432, 8.93, 17.98], [2.394, 8.886, 19.959], [7.451, 2.026, 20.028], [2.624, 7.013, 17.886], [1.646, 5.926, 14.231], [9.84, 6.264, 14.068], [2.423, 1.323, 13.137], [5.165, 7.781, 13.199], [7.546, 7.595, 14.506], [6.479, 9.935, 14.149], [3.523, 0.023, 16.484], [3.915, 7.338, 16.433]]}, "notes_on_the_results": {"known_limit": "Where our DFT code holds a lanthanide's 4f shell in the core, it uses pslibrary's PAW files with an added f projector. That projector was set by agreement with VASP, so a repeat in VASP isn't wholly independent. "}, "run_times": ["melt and quench of 2 cells with the learned potential PET-MAD, 64 runs (166 atoms): 2,345 to 5,804 s each on 4 vCPUs (AMD EPYC, Intel Xeon).", "r²SCAN relaxation in our DFT code, 127 runs (166 atoms): 104 to 1,293 s each on 16 vCPUs (AMD EPYC, Intel Xeon).", "HSE06 single point in our DFT code, 4 runs (166 atoms): 643 to 992 s each on 16 vCPUs (AMD EPYC)."]}